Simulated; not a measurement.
{"formula": "Sr2Rh3Sb4", "space_group": "Fmmm", "property": "Bader charges", "method": {"name": "r²SCAN, with Bader's analysis of the density", "program": "our DFT code", "known_error": "In our tests on over 100 crystals, our DFT code's and VASP's mean charges of an element differed by 0.01 e in the median, and by about 0.3 e at most, in perchlorates, where our DFT code's match a calculation with all the electrons."}, "notes": ["Sites are numbered by element in the order of the structure's list, and are given only where an element's atoms differ by 0.05 e or more.", "A Bader charge is not an oxidation state: in a salt it's usually smaller, and in an alloy it also counts how the atoms share the space.", "Our own script averages the atoms' charges, and gives any maximum of the density on a bond between two like atoms of a non-metal or metalloid to those atoms.", "Electrons between the atoms, as in an electride, count as an atom's unless the density has a maximum there.", "The values leave out spin–orbit coupling.", "The remaining notes are on the crystal's structure and ground state.", "The magnetic orders were compared without spin–orbit coupling, which is strong on Rh, and can change which is lowest."], "caution": "The crystal's structure or ground state is in some doubt; see the notes after the results.", "structure": {"cell": {"a": 6, "b": 10.667, "c": 13.556}, "sites": [["Sr", "8i", 0, 0, 0.3681], ["Rh", "4a", 0, 0, 0], ["Rh", "8e", 0.25, 0.25, 0], ["Sb", "16m", 0, 0.1625, 0.1451]], "relaxed_in": "r²SCAN", "starting_structure": "a calculated one from the Alexandria database"}, "values": {"mean_charges_e": {"Sr": 1.41, "Rh": -0.67, "Sb": -0.2}, "charges_of_unlike_sites_e": {"Rh1": -0.73, "Rh2": -0.64}, "mean_basin_volumes_Å3": {"Sr": 19.4, "Rh": 21.2, "Sb": 28.6}}, "ground_state": {"method": "r²SCAN", "program": "our DFT code", "energy_above_hull_meV_per_atom": 122, "magnetic_order": "ferromagnetic", "kind_of_order_is_decided_in_this_method": false}, "notes_on_the_results": {"notes": ["The remaining notes are on the crystal's structure and ground state.", "The magnetic order is undecided, since the lowest states are too close to rank with confidence. DFT often gives a metal weak moments that the real one lacks, so this one's may not be real."]}, "run_times": {"this_property": ["Our DFT code, r²SCAN single point with Bader charges (9 atoms, 480 k-points, spin-polarised): 46 s on 16 vCPUs (Intel Xeon)."]}}